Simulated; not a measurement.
{"formula": "FrCoTaO2F4", "space_group": "C2", "property": "effective masses", "method": {"name": "r²SCAN+U without spin–orbit coupling or phonons, as the bare bands' conductivity masses, averaged over each edge's carriers at 300 K", "program": "The DFT code and BoltzTraP2 26.3.1"}, "notes": ["A carrier's mass is the harmonic mean over directions.", "The distance to the next band is the least at one k-point, among the states within 0.1 eV of the edge.", "Spin–orbit coupling on its heavy atoms can change the masses markedly.", "The moments are held in their order, which a real crystal may have lost at 300 K. Another order, even of nearly the same energy, can halve or double a heavy mass.", "Values are capped at 50 mₑ. A heavier mass is only rough, and the interpolation's noise can make it far too light.", "These masses can depend strongly on the U, and with the same U two codes differed by a quarter in one of our tests. Real carriers in such a crystal may hop as small polarons, which are left out.", "The remaining notes are on the crystal's structure and ground state.", "Nearly all the compounds of Fr from which the hull is built are copies of like elements' compounds, so a missing competing phase is likelier than usual.", "In our tests on five chlorides and bromides, the gap in r²SCAN with a U was up to 1.5 eV too narrow. We have tested no fluoride, whose gap may be several eV too narrow.", "r²SCAN+U can choose the wrong magnetic order, or give one to a crystal that really has none."], "caution": "Some of these results are doubtful; see the notes after them.", "structure": {"cell": {"a": 10.497, "b": 10.764, "c": 7.429, "beta": 134.69}, "sites": [["Fr", "2a", 0, 0, 0], ["Fr", "2b", 0, 0.247, 0.5], ["Co", "4c", 0.2486, 0.3831, 0.2509], ["Ta", "4c", 0.016, 0.6241, 0.2593], ["O", "2a", 0, 0.6913, 0], ["O", "2b", 0, 0.5943, 0.5], ["O", "4c", 0.1755, 0.5039, 0.3684], ["F", "2a", 0, 0.3083, 0], ["F", "2b", 0, 0.9501, 0.5], ["F", "4c", 0.1804, 0.7633, 0.8817], ["F", "4c", 0.1965, 0.7543, 0.4897], ["F", "4c", 0.1989, 0.5192, 0.9958]], "relaxed_in": "r²SCAN+U (U = 2.3 eV on Co)", "starting_structure": "a guess, made by putting other elements into another crystal's structure, with its cell estimated from like compounds, by learned potentials and a fit to DFT's volumes"}, "values": {"electron_mass_mₑ": 2.1, "electron_masses_by_direction_mₑ": {"along c": 0.71, "along b": 29, "normal to the bc plane": "over 50"}, "electron_density_of_states_mass_mₑ": 5.5, "effective_density_of_conduction_states_at_300_K_per_cm3": 3.2e+20, "distance_to_the_next_conduction_band_of_its_spin_eV": 0.0, "hole_mass_mₑ": 15, "hole_masses_by_direction_mₑ": {"normal to the bc plane": 5.3, "along b": "over 50", "along c": "over 50"}, "hole_density_of_states_mass_mₑ": 14, "effective_density_of_valence_states_at_300_K_per_cm3": 1.4e+21, "distance_to_the_next_valence_band_of_its_spin_eV": 0.0}, "ground_state": {"method": "r²SCAN+U", "program": "dft", "energy_above_hull_meV_per_atom": 0, "magnetic_order": "antiferromagnetic"}, "notes_on_the_results": {"notes": ["Electrons: 0.71 mₑ along c, 28.7 along b and 97 normal to the bc plane, with a harmonic mean of 2.05. Their density-of-states mass, with all bands and valleys, is 5.49 mₑ. At the edge's own wavevector, the next band of its spin lies 0.06 eV higher. Among the states within 0.1 eV of the edge, that vertical distance falls to zero.", "Holes: 5.29 mₑ normal to the bc plane, 64 along b and 460 along c, with a harmonic mean of 14.5. Their density-of-states mass, with all bands and valleys, is 14.3 mₑ. At the edge's own wavevector, the next band of its spin lies 0.04 eV lower. Among the states within 0.1 eV of the edge, that vertical distance falls to zero.", "The magnetic cell is twice as large as the crystal's primitive cell. That folds the bands, so the next band can be the same one, brought from another wavevector."], "on_the_method": {"known_error": "We have no test on magnets or on bands as narrow as its holes', whose masses depend strongly on the functional and the U, and whose real carriers often hop as small polarons."}}, "run_times": {"this_property": ["r²SCAN+U single point with band energies, 5 runs (36 atoms, 64 k-points, spin-polarised): from 2.6 min (bands at 36 k-points) to 22 min (bands at 320 k-points) on 16 vCPUs (Intel Xeon), summing to 74 min.", "BoltzTraP2, band interpolation and Boltzmann transport (36 atoms, 16 bands, 493 irreducible k-points): 4 s on 4 vCPUs (AMD EPYC).", "Together these used 20 vCPU-hours."]}}